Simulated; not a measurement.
{"formula": "TiPt4In", "space_group": "Cmcm", "property": "optical response and colour of a metal", "method": {"name": "r²SCAN", "program": "dft", "known_error": "In our tests on 21 metals, its reflectance near 633 nm missed the measured one by 4 percentage points in the median, but by 19 to 28 in copper, TiN and AuAl₂, and in an earlier test by 38 in VN."}, "notes": ["The spectrum is that of independent particles, without local fields or spin–orbit coupling. The free electrons' damping isn't calculated, but taken as 0.1 eV. The transitions between bands are smeared by 0.1 eV, and their lifetimes, which would smooth peaks and dips, are left out.", "A reflectance is a flat surface's at normal incidence, and the colour is that of its mirror reflection in daylight. They and ε are means over polarisations. The film is free-standing and has that mean ε, and the sunlight is AM1.5G. The sphere is far smaller than the wavelength, and a value for a range is a mean over photon energy.", "The lowest plasmon is taken as the first energy at which ε₁ rises through zero with an ε₂ under 2, or under 5 if that zero is sharp. The strongest peak of energy loss can lie far higher. Over 8 eV ε₁ often grazes zero, so the plasmon can be many eV wide, and another zero could have counted. Its energy hasn't been tested against measurement."], "values": {"unscreened_plasma_energy_of_free_electrons_eV": 3.23, "least_unscreened_plasma_energy_over_polarisations_eV": 2.69, "polarisation_of_plasmon_and_onset": "along a", "lowest_plasmon_eV": 12.37, "interband_onset_eV": null, "reflectance_percent": {"450 nm": 61, "550 nm": 61, "633 nm": 58, "650 nm": 58}, "permittivity_at_633_nm": {"ε1": 9.1, "ε2": 33}, "interband_ε2": {"0.5 eV": 30, "0.75 eV": 31, "1 eV": 35, "1.25 eV": 39, "1.5 eV": 37, "2 eV": 33, "3 eV": 22, "5 eV": 6.7}, "colour_CIELAB": {"L*": 82, "a*": -1, "b*": 0, "C*": 1}, "sunlight_absorbed_by_an_opaque_piece_percent": 40, "daylight_through_a_10_nm_film_percent": 13, "width_of_hyperbolic_range_eV": 0.0, "absorption_of_a_small_sphere_in_water_um2_per_um3": {"400 to 700 nm": 9.1, "700 to 1350 nm": 2.9}, "mean_interband_ε2_from_800_to_2500_nm": 35}, "structure": {"cell": {"a": 3.884, "b": 18.891, "c": 5.511}, "sites": [["Ti", "4c", 0, 0.4219, 0.25], ["Pt", "4a", 0, 0, 0], ["Pt", "4c", 0, 0.5701, 0.25], ["Pt", "8f", 0, 0.147, 0.5031], ["In", "4c", 0, 0.7286, 0.25]], "relaxed_in": "r²SCAN", "starting_structure": "a calculated one from the Alexandria database"}, "ground_state": {"method": "r²SCAN", "program": "dft", "energy_above_hull_meV_per_atom": 54, "magnetic_order": "none"}, "notes_on_the_results": {"notes": ["The free electrons' plasma energy is 3.23 eV (3.6 along a, 3.4 along b and 2.7 along c). The plasmon is given for light polarised along a, where the crystal conducts best. That polarisation's ε₁ first rises through zero at 0.61 eV, but with an ε₂ of 34 that is too damped to count as a plasmon. The lowest zero that is sharp, or has little loss, is the plasmon at 12.37 eV.", "Up to 8 eV, the mean ε₂ of the transitions between bands has a local peak of 39 at 1.3 eV. For light polarised along a, the ε₂ of the transitions between bands is already over 1 at 0.3 eV, the lowest energy that is looked at, so no onset is given. A clear window, in which it stays under 1 just above the plasmon, is looked for only where the plasmon lies under 5 eV.", "At 633 nm, depending on the polarisation, it reflects 60% along a, 58% along b and 57% along c, a contrast of 3 points.", "The absorption of a small sphere of it in water has no strong, clear peak between 0.5 and 5 eV, but rises to 79 μm² per μm³ by 5 eV. The sphere's plasmon needs ε₁ near −3.5 and a small ε₂.", "From 2.21 eV to 2.73 eV, ε₁ is negative for one polarisation and positive for another, and that is the widest of several such stretches. But to count as hyperbolic it has to be larger in size than ε₂ in both, and no such range is 0.05 eV wide. Within that stretch it comes nearest at 2.56 eV, where ε is 0.86 + 26i along a, −4.6 + 27i along b and 3.6 + 27i along c."]}, "run_times": {"this_property": ["r²SCAN single point with independent-particle optics (12 atoms, 336 k-points, 168-point k-mesh for the optics, 209 bands, k·p interpolation between the k-points): 4.2 min on 4 vCPUs (Intel Xeon)."]}}